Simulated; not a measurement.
{"property": "capture of carriers at a defect's level", "host": "β-Si₃N₄", "formula": "Si3N4", "space_group": "P6_3/m", "defect": "Hf on a site of Si next to P on a site of Si", "symbol": "Hf_Si–P_Si", "level": "(+1/0)", "series": ["Capture at the levels of Hf_Si–P_Si in β-Si₃N₄", "Capture at the (+1/0) level of Hf_Si in β-Si₃N₄, alone and with a neighbouring defect", "Capture at the (+1/0) level of P_Si in β-Si₃N₄, alone and with a neighbouring defect"], "method": "Every value is calculated by DFT, and not measured, in our plane-wave PAW DFT code. Each is under its method's name: the screened hybrid HSE06; DD-r²SCAN, which is r²SCAN with a share of 1/ε∞ = 0.248 of unscreened exact exchange; the middle-range hybrid HISS; or plain r²SCAN, whose gap is too narrow. The cell has 168 sites, on r²SCAN's lattice, with one mean-value k-point and smooth cutoffs centred on 480 eV (HSE06 and HISS) and 510 eV (DD-r²SCAN and r²SCAN). Each charge's start came from a search of many sites, shapes and spins in r²SCAN and HSE06, on an earlier build. HSE06 relaxed those starts. To find two states that a downhill path joins, one charge's structure is then given the other charge and relaxed. Each method relaxed both states at those spins, and followed each along the line through the minima, with closed shells kept unpolarised. Lower electronic states were searched for at both minima's structures, and not at the other points. The points take a looser SCF tolerance than the default, which moved a test's energy by under 0.2 meV. Where the carrier leaves its orbital on the defect, the difference of the two curves is extended as a straight line. Levels have Kumagai and Oba's correction (Phys. Rev. B 89, 195205), and count from that method's own band edges. The ions beyond the cell are added, as a second vibration that a point charge displaces, to the relaxation energies, Huang–Rhys factors, light, barriers and cross-sections. Cross-sections follow Alkauskas, Yan and Van de Walle (Phys. Rev. B 90, 075202), on each method's anharmonic curves. All take HSE06's electron–phonon coupling with the bands within 26 meV of the edge, uncorrected for the cell's charge, and a point charge's Sommerfeld factor at HSE06's harmonic mean mass. That analysis is by our own code. There is no spin–orbit coupling, dispersion term, vibrational entropy or narrowing of the gap by vibrations.", "lab_check": {"result": "This kind missed most of the marks that were set before it was compared with measurements. Only its levels passed. The figures are HSE06's, mostly for Si, Ge and GaN, and no gate oxide or silicon nitride was checked.", "levels": "Passed in HSE06 and DD-r²SCAN, and missed in the other two. 55 of 57 were found, and missed by 0.13 eV on average (10% of the gap), and by up to 0.67. DD-r²SCAN's missed by 0.13, HISS's by 0.18 and r²SCAN's by 0.28. Differences within a host missed by 0.14 eV, which is 90% of their mean size, though those over 0.2 eV had the right sign in 93% of pairs. The only three in oxides (Ga₂O₃ and ZnO) were all about 0.4 eV too shallow (34 to 71% of their depth). HSE06's gaps of GaN and AlN are 8% too narrow, and the other hybrids' 5 to 16% too wide. Oxides' gaps may be further off.", "relaxation_energies": "Missed. 20 were too large by 0.17 eV on average (53% of the measured mean), as an offset and not a factor, and the other hybrids' were larger still. In GaN about 0.07 eV of that comes from how the measured ones are defined. Changes within a host were good to 28%, and those over 0.1 eV had the right sign in 96% of pairs. Ten phonon energies were 37% too low, largely as they leave out the ions beyond the cell.", "light": "Missed. All 16 energies were too low, by 0.45 eV on average (17%; DD-r²SCAN's missed by 12% and HISS's by 11%) and by up to 1.3 in ZnO, though changes over 0.2 eV within a host all had the right sign. Ten widths in GaN were within 11% on average, but their order was unreliable.", "cross_sections": "Missed badly. 30 of 44 got a value. The 16 that release under three times their relaxation energy were off by a median factor of 10, and by up to 10⁵. The other 14 were off by a median factor of about 6,000, and by up to 10¹⁰ or more, nearly all too low, as were all 7 at attractive centres.", "barriers": "Missed. The cross-sections' own had a value for only 11, which missed by 0.02 eV on average, or as much as their size. Of the 16 classical barriers on the curves, 8 were under 0.1 eV, and the rest were 0.12 to 2.3 eV. So a high barrier or a small cross-section here doesn't show that the real capture is slow."}, "known_error": "A random sample, of 69 levels of 25 defects, was repeated in HSE06 in a cell about twice as large, at one k-point. In gaps over 2 eV the levels moved by 0.3% of the gap on average, the relaxation energies by 1.5% of their mean and the barriers by 5% of theirs. In narrower gaps those were 1.3%, 7% and 27%, the last mostly in a few cases. Cross-sections typically moved under twofold, but at worst by over 10⁵ (in Ge). By the later, fuller set of those repeats, about one in nine distances between the minima, and one in seven Huang–Rhys factors, moved by 10% or more. Searching 26 crossings in all coordinates changed their barriers by about 20% of their mean, and lowered 5 by over 0.1 eV. In a small cell, VASP's HSE06 repeated 172 sums of the two relaxation energies to 0.3% of their mean in the wider gaps, and to 0.5% in the narrower. In one more it ended in another electronic state, and was 55% higher. A barrier that rests on an extended curve is rough. Searching 61 defects again, with three times the random moves, found a lower state at 7 of their 183 stable charges (4%).", "definitions": "Q is the mass-weighted distance along the straight line from the higher charge's minimum (x = 0) to the lower's (x = 1). A charge's relaxation energy is its energy at the other's structure above its own minimum. Its phonon energy is from the cell's curvature along Q about that minimum, and its Huang–Rhys factor counts the phonons in its relaxation. A barrier on the curves is the least classical energy at which the two states meet, with the carrier at its band's edge. Tunnelling or a crossing off the line can make a real activation energy far lower, and a repulsive centre's field adds to it. Marcus's is (released − λ)²/4λ, for the mean relaxation energy λ, where the two are within twofold. A capture is inverted if it releases more than the final charge's relaxation energy. Light's energies are vertical ones, between the level and that band's edge. They're given where they lie in the gap and both charges keep the carrier on the defect, and don't show that it glows. A width is at half height, for a Gaussian. It takes one vibration along the line for all those in the cell, and so is narrower than they would give wherever soft and stiff ones both take part. A cross-section is for direct capture by many phonons alone, into one final structure, and is the coefficient over √(3kT/m), with the density-of-states mass. It leaves out capture through excited or hydrogen-like states, other vibrations, Auger capture and light, so a real one can be far larger. The carrier is taken to be in its band, though many oxides trap holes by themselves. A host's atom between the sites, with an empty site beside it, has sometimes just swung aside by about 1 Å, with its bonds whole. A small v is a vacancy.", "notes_with_values_in_HSE06_unless_they_name_another_method": ["Some of these results are doubtful; see the notes after them."], "band_gap_eV": {"HSE06": 5.77, "DD-r²SCAN": 6.95, "HISS": 6.62, "r²SCAN": 4.99}, "level_above_valence_band_eV": {"HSE06": 3.93, "DD-r²SCAN": 4.48, "HISS": 4.5, "r²SCAN": 3.28}, "distance_between_the_minima_u½Å": {"HSE06": 2.13, "DD-r²SCAN": 2.17, "HISS": 2.15, "r²SCAN": 2.14}, "longest_move_of_an_atom_Å": {"HSE06": 0.14, "DD-r²SCAN": 0.14, "HISS": 0.14, "r²SCAN": 0.15}, "part_of_each_relaxation_energy_from_ions_beyond_the_cell_eV": 0.21, "states": [{"charge": 1, "net_spin_μB": 0, "structure_in_HSE06": "One Hf lies on a 4-fold site of Si, with 5 N at 1.97 to 2.81 Å. One P lies on a 4-fold site of Si, with 4 N at 1.60 to 1.67 Å. Those two atoms are 3.02 Å apart.", "relaxation_energy_eV": {"HSE06": 1.06, "DD-r²SCAN": 1.15, "HISS": 1.12, "r²SCAN": 1.09}, "phonon_energy_meV": {"HSE06": 40, "DD-r²SCAN": 41, "HISS": 41, "r²SCAN": 40}, "Huang_Rhys_factor": {"HSE06": 23.0, "DD-r²SCAN": 25.0, "HISS": 24.0, "r²SCAN": 24.0}}, {"charge": 0, "net_spin_μB": 1, "structure_in_HSE06": "One Hf lies 0.30 Å from a 4-fold site of Si, with 5 N at 1.99 to 2.71 Å. One P lies on a 4-fold site of Si, with 4 N at 1.57 to 1.67 Å. Those two atoms are 3.07 Å apart.", "relaxation_energy_eV": {"HSE06": 0.82, "DD-r²SCAN": 0.9, "HISS": 0.87, "r²SCAN": 0.83}, "phonon_energy_meV": {"HSE06": 36, "DD-r²SCAN": 37, "HISS": 37, "r²SCAN": 36}, "Huang_Rhys_factor": {"HSE06": 19.0, "DD-r²SCAN": 20.0, "HISS": 20.0, "r²SCAN": 19.0}}], "electron_capture": {"reaction": "Hf_Si–P_Si(+1) + e⁻ → Hf_Si–P_Si(0)", "centre": "attractive", "energy_released_eV": {"HSE06": 1.84, "DD-r²SCAN": 2.47, "HISS": 2.12, "r²SCAN": 1.7}, "barrier_rests_on_an_extended_curve_in": "HSE06 and r²SCAN", "barrier_on_the_curves_eV": {"DD-r²SCAN": "not found, as the level stops moving", "HISS": "not found, as the level stops moving"}, "Marcus's_barrier_eV": {"HSE06": 0.22, "DD-r²SCAN": 0.52, "HISS": 0.32, "r²SCAN": 0.14}, "emitted_light_eV": {"HSE06": 1.02, "DD-r²SCAN": 1.58, "HISS": 1.25, "r²SCAN": 0.87}, "its_width_at_0_K_eV": {"HSE06": 0.48, "DD-r²SCAN": 0.5, "HISS": 0.5, "r²SCAN": 0.48}, "absorbed_light_that_frees_the_carrier_eV": {"HSE06": 2.89, "DD-r²SCAN": 3.62, "HISS": 3.24, "r²SCAN": 2.79}, "doubts_on_the_cross_section": "An attractive centre often captures much faster through its hydrogen-like states.", "direct_multiphonon_cross_section_at_300_K_cm²": {"HSE06": 6e-16, "r²SCAN": 3.1e-15}, "in_HSE06": {"coupling_eV_per_u½Å": 0.078, "coupling_taken_at": "Hf_Si–P_Si(0)", "Sommerfeld_factor_at_300_K": 14.0, "coefficient_at_300_K_cm³_per_s": 8.3e-09, "cross_section_cm²": {"150 K": 7.6e-16, "450 K": 7.1e-16}, "its_activation_energy_near_300_K_eV": 0.0}}, "hole_capture": {"reaction": "Hf_Si–P_Si(0) + h⁺ → Hf_Si–P_Si(+1)", "centre": "neutral", "energy_released_eV": {"HSE06": 3.93, "DD-r²SCAN": 4.48, "HISS": 4.5, "r²SCAN": 3.28}, "Marcus's_barrier_eV": {"HSE06": 2.39, "DD-r²SCAN": "over 2.5", "HISS": "over 2.5", "r²SCAN": 1.41}, "emitted_light_eV": {"HSE06": 2.87, "DD-r²SCAN": 3.33, "HISS": 3.38, "r²SCAN": 2.2}, "its_width_at_0_K_eV": {"HSE06": 0.6, "DD-r²SCAN": 0.62, "HISS": 0.61, "r²SCAN": 0.6}, "absorbed_light_that_frees_the_carrier_eV": {"HSE06": 4.75, "DD-r²SCAN": 5.37, "HISS": 5.38, "r²SCAN": 4.12}, "doubts_on_the_cross_section": "In HSE06 the capture releases over three times its relaxation energy, where one vibration gives far too little, and other routes usually take over. The coupling along the line is very weak, as it is where symmetry forbids it, so other vibrations, or a band just past the edge, may carry the capture.", "direct_multiphonon_cross_section_at_300_K_cm²": {"HSE06": "under 1e-24", "DD-r²SCAN": "under 1e-24", "HISS": "under 1e-24", "r²SCAN": 2.2e-24}, "in_HSE06": {"coupling_eV_per_u½Å": 0.0038, "coupling_taken_at": "Hf_Si–P_Si(+1)", "Sommerfeld_factor_at_300_K": 1.0}}, "agreement_between_methods": {"the_level_lies": {"in the gap's upper half": "HSE06, DD-r²SCAN, HISS and r²SCAN"}, "the_lower_barrier_on_the_curves_is": {"the electron's": "HSE06 and r²SCAN"}, "the_electron's_capture_is": {"inverted": "HSE06, DD-r²SCAN, HISS and r²SCAN"}, "the_hole's_capture_is": {"inverted": "HSE06, DD-r²SCAN, HISS and r²SCAN"}, "range_of_λ_among_the_hybrids_as_percent_of_its_mean": 9}, "atoms_in_HSE06": {"orbital_that_takes_the_carrier": "By Löwdin's projections at x = 0.5 and one k-point, which can make like atoms differ, it has 54% on Hf1 (mostly d) and 7% on Si2 (mostly p), and 3% on the half of the atoms that is furthest from the defect.", "bonds_and_near_distances_that_change_most_Å_from_+1_to_0": ["N8–Hf1 2.809 → 2.714", "N7–Hf1 1.993 → 2.072", "N10–Si2 1.714 → 1.777", "Si1–N11 1.723 → 1.761", "Si3–N9 1.764 → 1.728", "N5–Hf1 1.972 → 2.007"], "columns": "atom | place at x = 0, in Å from the defect's middle | move to x = 1, in Å | moments at x = 0 and 1, in μB | Bader charges likewise", "nearest_atoms": ["Hf1 | 0.06 0.05 -1.51 | 0.07 0.09 0.00 | 0.00 0.39 | 2.46 2.18", "P1 | -0.06 -0.05 1.51 | -0.01 -0.04 0.03 | 0.00 0.02 | 3.61 3.61", "N1 | -0.06 0.98 0.29 | -0.02 -0.04 0.07 | 0.00 0.05 | -2.19 -2.28", "N3 | 1.26 -1.06 1.41 | 0.00 -0.02 0.03 | 0.00 0.00 | -2.30 -2.31", "N5 | 1.52 -1.28 -1.50 | 0.03 -0.01 0.01 | 0.00 0.01 | -2.19 -2.24", "N6 | -0.04 1.02 -3.23 | -0.03 -0.01 -0.06 | 0.00 0.03 | -2.20 -2.27", "N7 | -1.53 -1.14 -1.51 | 0.01 0.04 0.01 | 0.00 0.02 | -2.20 -2.25", "N8 | 2.61 1.24 -1.50 | 0.02 -0.01 0.00 | 0.00 0.01 | -2.38 -2.38", "Si1 | -0.25 2.69 -3.04 | -0.01 -0.04 0.05 | 0.00 0.08 | 3.19 3.17", "Si2 | -0.26 2.70 0.04 | 0.02 -0.10 -0.10 | 0.00 0.13 | 3.19 3.10", "N9 | -1.07 2.97 -1.49 | -0.07 0.08 -0.02 | 0.00 0.07 | -2.38 -2.43", "N10 | -1.11 3.13 1.46 | 0.01 -0.03 -0.05 | 0.00 0.01 | -2.39 -2.38", "N11 | -1.09 3.14 -4.46 | 0.00 0.00 0.02 | 0.00 0.00 | -2.39 -2.39", "Si3 | -2.67 3.72 -1.50 | -0.04 0.04 -0.01 | 0.00 0.02 | 3.18 3.18"]}, "curves_in_HSE06": {"columns": "x | Q in u½Å | the cell's energy in eV above its own minimum, of Hf_Si–P_Si(+1) | of Hf_Si–P_Si(0). Brackets mark a point that the curve leaves out, as one charge's electrons are changing their state there or before it, and a dash one that wasn't obtained.", "points": ["-1.75 | -3.71 | 2.599 | –", "-1.28 | -2.72 | 1.399 | –", "-0.84 | -1.78 | 0.600 | (1.827)", "-0.40 | -0.86 | 0.140 | 1.138", "0.00 | 0.00 | 0.000 | 0.612", "0.25 | 0.53 | 0.053 | 0.355", "0.50 | 1.06 | 0.213 | 0.162", "0.75 | 1.59 | 0.479 | 0.042", "1.00 | 2.13 | 0.851 | 0.000", "1.46 | 3.10 | 1.810 | 0.153", "1.90 | 4.05 | 3.059 | 0.616", "2.34 | 4.98 | 4.598 | 1.413", "2.80 | 5.94 | 6.458 | 2.611"]}, "host_crystal": {"primitive_cell_Å": ["0.0000 0.0000 -2.9061", "3.8027 -6.5865 0.0000", "-7.6055 0.0000 0.0000"], "supercell_matrix": [[0, 2, 1], [0, 1, -1], [-4, -1, 0]], "nearest_image_Å": 13.2, "means_over_directions_in_r²SCAN": {"optical_permittivity": 4.02, "static_permittivity": 7.75, "mean_longitudinal_optical_phonon_meV": 130}, "masses_of_one_band_and_valley_in_HSE06": {"electron": {"density_of_states": 0.71, "harmonic_mean": 0.47}, "hole": {"density_of_states": 1.0, "harmonic_mean": 0.96}}}, "notes_on_the_results": {"notes_with_values_in_HSE06_unless_they_name_another_method": ["This Hf_Si–P_Si(+1) lies 0.03 eV above the lowest that was found at that charge. The level between the two charges' lowest states is at 3.96 eV from the valence band's edge.", "Hf_Si–P_Si(0) is never the lowest charge (a negative U), by at least 0.28 eV: +1 and -1 are equal at 3.68 eV from the valence band's edge.", "In DD-r²SCAN and HISS the level stops moving along the line before it reaches the conduction band. An excited state, which an extended curve may follow, or other motions could still take it there, so this doesn't show that electrons are captured slowly."]}, "run_times": ["HSE06 relaxation and search for lower electronic states in our DFT code, 3 runs (168 atoms): 17 to 24 s each on one H100.", "HSE06 in our DFT code: both charges' relaxations, the points of both curves, and the searches for lower electronic states (168 atoms): 136 s on one H100.", "HSE06 relaxation of the perfect supercell, and band edges in the primitive cell, in our DFT code (168 atoms): 27 s on one H200.", "HSE06 electron–phonon couplings with the band edges in our DFT code (168 atoms): 98 s on one H100.", "DD-r²SCAN in our DFT code: both charges' relaxations, the points of both curves, and the searches for lower electronic states (168 atoms): 189 s on one H100.", "DD-r²SCAN relaxation of the perfect supercell, and band edges in the primitive cell, in our DFT code (168 atoms): 17 s on one H200.", "HISS in our DFT code: both charges' relaxations, the points of both curves, and the searches for lower electronic states (168 atoms): 182 s on one H100.", "HISS relaxation of the perfect supercell, and band edges in the primitive cell, in our DFT code (168 atoms): 37 s on one H200.", "r²SCAN in our DFT code: both charges' relaxations, the points of both curves, and the searches for lower electronic states (168 atoms): 574 s on 32 vCPUs (AMD EPYC 9755).", "r²SCAN relaxation of the perfect supercell, and band edges in the primitive cell, in our DFT code (168 atoms): 12 s on 32 vCPUs (AMD EPYC)."]}